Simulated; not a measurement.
{"formula": "LiSrBS3", "space_group": "Pnma", "property": "relaxed structure and formation energy", "method": {"name": "r²SCAN", "program": "dft", "known_error": "On compounds other than oxides and halides in our tests, it missed measured formation enthalpies by 0.06 eV per atom and volumes by 1.6% on average. Its competing phases and elements may have used one too. Put on one zero, their energies agreed within 0.13 meV per atom in nine of ten, but about one magnetic run in fifty ended in another state."}, "notes": ["The hull is built from a list of measured and predicted phases of these elements, in the same method. Most of those were relaxed by a learned potential and then loosely by DFT, which in a few left the potential's cell as it was.", "A label such as S1 counts that element's sites, in the structure's order.", "Our list of phases has no other structure of this formula, so none was compared.", "The gap in r²SCAN is typically 20 to 30% too narrow, by our tests."], "caution": "Some of these results are doubtful; see the notes after them.", "values": {"formation_energy_eV_per_atom": -1.449, "energy_above_hull_meV_per_atom": 0, "cohesive_energy_eV_per_atom": 4.52, "band_gap_eV": 2.76, "gap_is_direct": false, "least_direct_gap_eV": 2.8, "density_g_per_cm3": 2.75, "volume_Å3_per_atom": 20.29, "magnetic_order": "none", "dimensions_of_bonding": 3, "is_polar": false, "nearest_neighbours_Å": {"B–S": 1.82, "Li–S": 2.44, "Sr–S": 3.01}, "neighbours": {"Li": "6 S (2 at 2.44, 2 at 2.58 and 2 at 3.08 Å) [LiS₆ octahedron, uneven bonds, angles 79 to 101°]", "Sr": "8 S at 3.01 to 3.23 Å", "B": "3 S (2 at 1.82 and 1 at 1.83 Å)", "S1": "1 B at 1.83 Å, 2 Li at 2.44 Å and 2 Sr at 3.01 and 3.06 Å", "S2": "1 B at 1.82 Å, 2 Li at 2.58 and 3.08 Å and 3 Sr (1 at 3.09, 1 at 3.11 and 1 at 3.23 Å)"}, "shortest_distances_of_other_pairs_Å": {"Li–B": 2.81, "Sr–B": 3.12, "Li–Sr": 3.54}, "lowest_mixture_of_other_formulas": [{"formula": "Sr3B2S6", "space_group": "C2/c", "share_of_atoms": 0.611, "formation_energy_eV_per_atom": -1.614, "structure_is_from": "the Materials Project"}, {"formula": "Li3BS3", "space_group": "Pnma", "share_of_atoms": 0.389, "formation_energy_eV_per_atom": -1.179, "structure_is_from": "the Materials Project"}], "energy_above_that_mixture_meV_per_atom": -4}, "measured": ["Measured at an unlisted temperature: a = 7.557 Å, b = 9.083 Å and c = 7.049 Å (Hiltmann et al., Zeitschrift für anorganische und allgemeine Chemie, 1996; COD 1511221). The relaxed volume is 0.7% larger. In the measured cell, the relaxed fractional coordinates put every atom within 0.02 Å of its measured place.", "Measured: volume 20.16 Å³/atom (diffraction)."], "structure": {"cell": {"a": 7.554, "b": 9.118, "c": 7.071}, "sites": [["Li", "4a", 0, 0, 0], ["Sr", "4c", 0.1422, 0.25, 0.4725], ["B", "4c", 0.2135, 0.25, 0.0385], ["S", "4c", 0.023, 0.25, 0.878], ["S", "8d", 0.1969, 0.5793, 0.6321]], "relaxed_in": "r²SCAN", "before_relaxation": {"source": "a measured one from the Crystallography Open Database", "space_group": "Pnma", "cell": {"a": 7.557, "b": 9.083, "c": 7.049}, "sites": [["Li", "4a", 0, 0, 0], ["Sr", "4c", 0.1436, 0.25, 0.4736], ["B", "4c", 0.2146, 0.25, 0.0379], ["S", "4c", 0.0226, 0.25, 0.878], ["S", "8d", 0.1957, 0.5787, 0.6307]]}}, "notes_on_the_results": {"notes": ["A learned potential took the relaxation's first steps, and DFT finished it. Its relaxation looked for no distortion of lower symmetry, except any that an order of spins or orbitals brings. A separate calculation of its harmonic phonons, in the same method, gave an imaginary mode. That may mean that the crystal would distort at 0 K. These values are for the structure as given.", "Through its 6 S, Li shares faces with 2 Sr, edges with 4 Sr and 2 B, and corners with 6 Li (Li–S–Li 132 to 138°), 2 Sr and 2 B. Through its 8 S, Sr shares faces with 2 Li, edges with 4 Li, 4 Sr and 2 B, and corners with 2 Li, 6 Sr and 4 B. Through its 3 S, B shares edges with 2 Li and 2 Sr, and corners with 2 Li and 4 Sr.", "The formation energy is relative to bcc Li, fcc Sr (ferromagnetic in r²SCAN, unlike the real metal; the moments lower that metal by about 8 meV per Sr atom), α-rhombohedral B and orthorhombic S₈.", "The relaxed crystal is itself among the listed phases, one from the Materials Project, and the Materials Project or the COD lists a sample in its space group.", "No moments survive from a start with parallel spins.", "The band gap is indirect, from a point near k = (0.25, 0, 0) to Γ. At their nearest, the two edges' k-points lie 0.21 Å⁻¹ apart. The least direct gap lies at Γ. Here k is in the reciprocal axes of the conventional cell."]}, "run_times": {"relaxation_and_ground_state": ["r²SCAN single point, 2 runs (24 atoms): 22 s (72 k-points) and 26 s (24 k-points, spin-polarised) on 4 vCPUs (AMD EPYC).", "r²SCAN relaxation (24 atoms, 24 k-points, 5 steps): 12 s on 16 vCPUs (AMD EPYC).", "r²SCAN single point with band energies (24 atoms, 24 k-points, bands at 58 k-points): 14 s on 16 vCPUs (AMD EPYC).", "r²SCAN single point with band energies (24 atoms, 24 k-points, bands at 11 k-points): 16 s on 4 vCPUs (AMD EPYC).", "Together these used 11 vCPU-minutes."]}}